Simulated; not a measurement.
{"formula": "Ba2ZrO4", "space_group": "I4/mmm", "property": "doping limits", "method": {"name": "r²SCAN supercells of the charged native defects, at one k-point, corrected for their size, and set against HSE06's band edges", "program": "VASP 6.6.1, with our DFT code for the band edges and the permittivity, and pydefect 0.10.1 for the correction", "known_error": "Where two crystals' limits differed by 0.75 eV or more, the one with the lower value had reached the higher measured carrier density in 26 of 26 p-type pairs, mostly against three oxides, and 36 of 47 n-type ones, and in wide gaps the limits can be too hopeful by 0.7 eV or more."}, "notes": ["The limits are from vacancies of Ba, Zr and O; interstitial Ba, Zr and O; the antisites O on Ba, O on Zr, Ba on O, Zr on O, Zr on Ba and Ba on Zr. Net charges are in brackets, with any spin. With its electrons paired, each is taken at its usual charges, or, if it has none, at growing charges of both signs, up to one that is too great for it, and beyond 4 only as far as its ions' full charges lead. Unpaired electrons are tried where one of those states has a level for them. A listed state needn't be the defect's stable one anywhere in the gap, and at a high charge may include carriers that the host traps beside it. The supercell has 63 atoms, and its images lie 11.2 Å apart. There, at one mean-value k-point, away from Γ, VASP relaxed 77 defect structures with PBEsol, and then, with r²SCAN, each defect's best at each charge that it held. A relaxation stops, often at its first step in the second functional, once it is predicted to gain under 4 meV more in the first or 8 meV in the second, and that gain is counted. One that runs out of steps may have up to 50 meV left. The size correction (after Kumagai and Oba) uses a static permittivity of 20 to 44 by axis.", "A limit is the Fermi level at which the first of these native defects costs nothing, and says nothing of whether a dopant dissolves or is shallow.", "Aligned by the mean electrostatic potential, HSE06's valence-band top lies 0.74 eV below r²SCAN's, and its conduction-band bottom 0.24 eV above r²SCAN's, whose gap is 3.63 eV with the supercell's settings. HSE06 can make a gap this wide too narrow, and both limits too hopeful. In our tests the limits were up to 0.7 eV too hopeful in main-group oxides and nitrides, and the gaps fell shortest in salts, while those of titanates and a tantalate were about right. The chemical potentials are bounded by the crystal's competing phases, calculated in our DFT code with r²SCAN at 0 K, and by O₂ at 1000 K and 1 bar, with free energies from CODATA and the NIST-JANAF tables. Any lower form of its own formula is ignored.", "The remaining notes are on the crystal's structure and ground state.", "The gap in r²SCAN is typically 20 to 30% too narrow, by our tests."], "structure": {"cell": {"a": 4.196, "c": 13.474}, "sites": [["Ba", "4e", 0, 0, 0.3527], ["Zr", "2a", 0, 0, 0], ["O", "4c", 0, 0.5, 0], ["O", "4e", 0, 0, 0.1572]], "relaxed_in": "r²SCAN", "starting_structure": "a calculated one from the Materials Project"}, "values": {"host_band_gap_eV": 4.6, "p_type_limit_above_valence_band_eV": 0.81, "n_type_limit_below_conduction_band_eV": -0.48, "growth_for_these_limits": "the best for each doping"}, "ground_state": {"method": "r²SCAN", "program": "our DFT code", "energy_above_hull_meV_per_atom": 0, "magnetic_order": "none"}, "notes_on_the_results": {"notes": ["p-type limit: 0.81 eV, counted from the valence-band top into the gap. With the Fermi level there, the O vacancy (2+) costs nothing. This is in the growth that favours p-type doping most, with chemical potentials, counted from the elements at 0 K, of −4.55 eV for Ba, −10.16 eV for Zr and −1.10 eV for O, in equilibrium with O₂ gas at 1000 K and 1 bar and solid Ba₃Zr₂O₇ from the Materials Project.", "In that growth, with the Fermi level at the valence-band top, the formation energies, in the order in which the donors would pin it, are −1.63 eV for the O vacancy (2+), −1.18 eV for Zr on O (6+), −0.32 eV for Zr on Ba (2+), −0.25 eV for interstitial Zr (4+), 1.00 eV for Ba on O (4+), 1.75 eV for Zr on O (5+, spin 1/2), 1.83 eV for interstitial Ba (2+), 3.39 eV for Ba on O (3+, spin 1/2), 4.99 eV for Zr on O (4+), 1.32 eV for the O vacancy (+, spin 1/2), 8.81 eV for Zr on O (3+, spin 1/2), 6.96 eV for Ba on O (2+), 5.75 eV for O on Zr (+, spin 1/2), 6.38 eV for interstitial Ba (+, spin 1/2), 12.94 eV for Zr on O (2+) and 10.98 eV for Ba on O (+, spin 1/2). Around the O vacancy (2+), its nearest Zr (at first 2.12 Å away) moves about 0.2 Å outwards.", "n-type limit: −0.48 eV, counted from the conduction-band bottom into the gap, and so inside the band. Only with the Fermi level there would the Ba vacancy (2−) cost nothing. In a gap this wide, the error in that edge leaves it open whether n-type doping is hindered. This is in the growth that favours n-type doping most, with chemical potentials, counted from the elements at 0 K, of 0.00 eV for Ba, −1.07 eV for Zr and −5.65 eV for O, in equilibrium with elemental Ba and solid Ba₃Zr₂O₇ from the Materials Project.", "In that growth, with the Fermi level at the conduction-band bottom, the formation energies, in the order in which the acceptors would pin it, are 0.96 eV for the Ba vacancy (2−), 2.27 eV for the Zr vacancy (4−), 4.54 eV for O on Zr (6−), 1.61 eV for interstitial O (2−), 3.47 eV for O on Ba (4−), 6.55 eV for O on Zr (5−, spin 1/2), 3.43 eV for Ba on Zr (2−), 5.39 eV for O on Ba (3−, spin 1/2), 8.99 eV for O on Zr (4−), 9.66 eV for Zr on O (4−), 6.91 eV for O on Ba (2−), 11.19 eV for O on Zr (3−, spin 1/2), 7.96 eV for Ba on O (2−), 4.19 eV for interstitial O (−, spin 1/2), 8.61 eV for Zr on O (2−), 6.35 eV for Ba on Zr (−, spin 1/2), 13.72 eV for O on Zr (2−, spin 1), 8.20 eV for Ba on O (−, spin 1/2), 8.72 eV for Zr on O (−, spin 1/2), 10.32 eV for O on Ba (−, spin 1/2) and 16.97 eV for O on Zr (−, spin 3/2). Where a defect costs more at a greater charge, by these energies it never takes that charge with the Fermi level in the gap. For the Zr vacancy (3−) there is only a rough estimate from PBEsol, by which it would pin the Fermi level later. Around the Ba vacancy (2−), its 9 nearest O (at first 2.63 to 2.97 Å away) move by up to 0.3 Å outwards.", "O on Ba (2+), O on Ba (+) and O on Zr (2+) are left out, since each doesn't hold that charge here, and takes electrons from the valence band or from distant atoms. Ba on O (4−), Ba on O (3−) and Zr on O (3−) are left out, since each doesn't hold that charge here, and gives electrons to the conduction band or to distant atoms. Whether a defect holds a charge was tested only in PBEsol or r²SCAN, so a state that is left out might be held with the Fermi level between r²SCAN's band edge and HSE06's. The n-type limit lies beyond r²SCAN's own band edge, so such a state could pin the Fermi level sooner. A hole or an electron in a wide orbital that is made of a band's own states is taken to move with that band's edge from r²SCAN to HSE06. The formation energies above include that change, which is 0.24 eV for interstitial Ba (+, spin 1/2) and 0.48 eV for Zr on O (4−)."]}, "run_times": {"this_property": ["Our DFT code, r²SCAN single point (7 atoms, 72 k-points): 6 s on 4 vCPUs (AMD EPYC).", "Our DFT code, HSE06 single point with band energies (7 atoms, 75 k-points, bands at 3 k-points): 19 s on 16 vCPUs (AMD EPYC).", "Our DFT code, r²SCAN single point with band energies (7 atoms, 147 k-points, bands at 4 k-points): 6 s on 4 vCPUs (AMD EPYC).", "Our DFT code, r²SCAN DFPT Γ-point phonons, permittivity and Born charges with their ground state (7 atoms, 72 k-points, 72-point k-mesh for the density and further k-points of its own for the field's response): 48 s on 4 vCPUs (Intel Xeon Platinum 8259CL).", "pydefect, finite-size charge corrections, 117 runs: 2 to 4 s each on 4 vCPUs, summing to 5.0 min.", "Its runs, timed or not, include those on the perfect crystal, and any on an element, but not those behind its hull of competing phases."]}}